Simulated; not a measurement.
{"formula": "Rb3Y2ScTe6", "space_group": "C2/m", "property": "relaxed structure and formation energy", "method": {"name": "r²SCAN+rVV10", "program": "dft"}, "notes": ["A learned potential took the relaxation's first steps, and DFT finished it. No distortion of lower symmetry was looked for, except any that an order of spins or orbitals brings, so the crystal may be unstable against one.", "The values with spin–orbit coupling rest on a further run, with no atom moved. All the others leave it out.", "The hull is built from a list of measured and predicted phases of these elements, in the same method. Most of those were relaxed by a learned potential and then loosely by DFT, which in a few left the potential's cell as it was.", "In our tests the cohesive energies of 22 transition metals missed by 0.4 eV per atom on average, and a compound carries its elements' errors in proportion.", "A label such as Rb1 counts that element's sites, in the structure's order.", "The formation energy is relative to bcc Rb, hcp Y (ferromagnetic in r²SCAN+rVV10, unlike the real metal; the moments lower that metal by about 40 meV per Y atom), hcp Sc (ferromagnetic in r²SCAN+rVV10, unlike the real metal; the moments lower that metal by about 40 meV per Sc atom) and trigonal Te.", "Our list of phases has no other structure of this formula, so none was compared.", "The gap in r²SCAN+rVV10 is typically 20 to 30% too narrow, by our tests.", "With spin–orbit coupling a gap in r²SCAN+rVV10 is usually too narrow, so it needn't be nearer the real one than the gap without."], "structure": {"cell": {"a": 7.671, "b": 13.286, "c": 8.799, "beta": 106.91}, "sites": [["Rb", "2a", 0, 0, 0], ["Rb", "4g", 0, 0.3294, 0], ["Y", "4h", 0, 0.1662, 0.5], ["Sc", "2d", 0, 0.5, 0.5], ["Te", "4i", 0.2446, 0, 0.6996], ["Te", "8j", 0.2269, 0.3389, 0.6978]], "relaxed_in": "r²SCAN+rVV10", "before_relaxation": {"source": "a calculated one from the Alexandria database", "space_group": "C2/m", "cell": {"a": 7.739, "b": 13.407, "c": 8.908, "beta": 106.84}, "sites": [["Rb", "2a", 0, 0, 0], ["Rb", "4g", 0, 0.3298, 0], ["Y", "4h", 0, 0.1662, 0.5], ["Sc", "2d", 0, 0.5, 0.5], ["Te", "4i", 0.2439, 0, 0.697], ["Te", "8j", 0.2261, 0.3389, 0.6956]]}}, "values": {"formation_energy_eV_per_atom": -1.593, "energy_above_hull_meV_per_atom": 5, "cohesive_energy_eV_per_atom": 4.13, "band_gap_eV": 1.43, "gap_is_direct": false, "least_direct_gap_eV": 1.96, "density_g_per_cm3": 4.82, "volume_Å3_per_atom": 35.75, "magnetic_order": "none", "formation_energy_with_spin_orbit_eV_per_atom": -1.585, "band_gap_with_spin_orbit_eV": 1.15, "least_direct_gap_with_spin_orbit_eV": 1.67, "dimensions_of_bonding": 3, "is_polar": false, "nearest_neighbours_Å": {"Sc–Te": 2.98, "Y–Te": 3.09, "Rb–Te": 3.58}, "neighbours": {"Rb1": "6 Te (4 at 3.58 and 2 at 3.66 Å) [RbTe₆ octahedron, angles 73 to 107°]", "Rb2": "6 Te (2 at 3.58, 2 at 3.60 and 2 at 3.64 Å) [RbTe₆ octahedron, angles 73 to 105°]", "Y": "6 Te at 3.09 Å [YTe₆ octahedron, angles 84 to 94°]", "Sc": "6 Te (4 at 2.98 and 2 at 2.99 Å) [ScTe₆ octahedron]", "Te1": "1 Sc at 2.99 Å, 2 Y at 3.09 Å and 3 Rb (2 at 3.60 and 1 at 3.66 Å)", "Te2": "1 Sc at 2.98 Å, 2 Y at 3.09 Å and 3 Rb (2 at 3.58 and 1 at 3.64 Å)"}, "lowest_mixture_of_other_formulas": [{"formula": "RbYTe2", "space_group": "R-3m", "share_of_atoms": 0.667, "formation_energy_eV_per_atom": -1.66, "structure_is_by_analogy": true}, {"formula": "RbScTe2", "space_group": "R-3m", "share_of_atoms": 0.333, "formation_energy_eV_per_atom": -1.474, "structure_is_by_analogy": true}], "energy_above_that_mixture_meV_per_atom": 5}, "notes_on_the_results": {"notes": ["Through its 6 Te, Y shares edges with 3 Y and 3 Sc. Through its 6 Te, Sc shares edges with 6 Y. That count leaves out Rb.", "No moments survive from a start with parallel spins.", "The band gap is indirect, from Γ to the zone-boundary point k = (0, 1, 0). The least direct gap lies at Γ. Here k is in the reciprocal axes of the conventional cell."], "on_the_method": {"known_error": "On compounds with a large volume per atom in our tests, it missed measured formation enthalpies by 0.06 eV per atom and volumes by 1.7% on average. Its competing phases and elements may have used any of our builds. Put on one zero, their energies agreed within 0.13 meV per atom in nine of ten, but about one magnetic run in fifty ended in another state."}}, "run_times": {"relaxation_and_ground_state": ["The learned potential PET-MAD, first guess at the structure, which DFT may not use (12 atoms): 16 s on 4 vCPUs (AMD EPYC).", "r²SCAN+rVV10 single point, 2 runs (12 atoms): 19 s (18 k-points) and 49 s (3×3×3 k-mesh, spin-polarised) on 4 vCPUs (Intel Xeon).", "r²SCAN+rVV10 relaxation, 2 runs (12 atoms): 15 s (3×3×3 k-mesh, 6 steps) and 25 s (100 k-points, 2 steps) on 16 vCPUs.", "r²SCAN+rVV10 single point with band energies, 2 runs (12 atoms, 3×3×3 k-mesh): 9 s (bands at 33 k-points) and 15 s (bands at 73 k-points) on 16 vCPUs.", "r²SCAN+rVV10 single point with band energies (12 atoms, 3×3×3 k-mesh, bands at 8 k-points): 31 s on 4 vCPUs (Intel Xeon).", "r²SCAN+rVV10+SOC single point with band energies, 2 runs (12 atoms, 18 k-points): 15 s (bands at 11 k-points) and 17 s (with a search for the band edges over many further k-points) on 16 vCPUs.", "Together these used 33 vCPU-minutes."]}}